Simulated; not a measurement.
{"material": "amorphous Si₃N₄", "defect": "Eu in place of Si", "method": "These results are calculated by density functional theory, in the hybrid HSE06 unless a key names another functional. The film is modelled by 6 periodic cells, with no surface, which were chosen from 32 for a low energy, a wide gap and few dangling bonds. First learned NEP potentials quenched them from the melt at about 20 K/ps and a chosen density, with springs against gas molecules, and the learned PET-MAD-S 1.6 annealed those. r²SCAN then aged each by keeping whichever of over 100 local disturbances lowered it, and r²SCAN+rVV10 relaxed it to zero stress. Plain r²SCAN then relaxed its atoms once more. Each site is a random Si atom of a cell. The film only relaxes about the defect, and isn't melted or annealed with it, so an impurity that was there during growth may be bonded otherwise. Our plane-wave PAW DFT code relaxed each charge at fixed volume and spin, first in r²SCAN (500 eV) from distorted starts and from the neighbouring charges' structures, and then in HSE06 (450 eV) from the best of those, at Γ. Spin–orbit coupling and zero-point motion are left out. Charged cells have Kumagai and Oba's correction, and vertical levels that of Gake et al., both in our own code, with the film's dielectric constants from perturbation theory in r²SCAN, at Γ in one to three of its cells.", "known_error": "In our tests, mostly on vacancies, H and main-group guests in oxides and nitrides, a site's thermodynamic level in HSE06 moved by 0.05 eV in VASP at the same structures (root mean square), by 0.2 in a cell four times as large, and by 0.2 with 60% more starts, which moved a mean of six sites by 0.1. Most hardly moved, and a few by 1 eV or more. Those starts moved HSE06's vertical levels by 0.4 eV, and formation energies in both HSE06 and r²SCAN by 0.2, apart from two sites in Si₃N₄. Where we compared them, HSE06's gaps of such cells lay from about 1.5 eV under measured ones (SiO₂ and AlN) to about 1 over (Nb₂O₅), so whether a level near an edge is in a real film's gap isn't settled.", "check_against_measurements": "We found no measured level of an identified defect in an amorphous nitride. In HSE06, eleven vertical levels in amorphous oxides were 0.9 eV from measured absorption, photoemission and detrapping energies (root mean square), which misses our bar of 0.6, though an absorption also has the attraction that these leave out. The error in a change was 1.2 eV, against 2.1 for predicting none. HSE06's thermodynamic levels in two silicate glasses failed against redox potentials in melts: under 80% of pairs were in order, and changes were worse than predicting none. A melt compensates each charge and these cells don't, and the errors follow the defect's charge, by about 1 eV for each unit.", "warnings": ["Where a relaxed state has an unpaired hole on the film's anions, its spin was only tried parallel to the 4f shell's."], "definitions": "A level is the Fermi level at which two relaxed charges are equal in energy, whatever barrier lies between them. A vertical level keeps the atoms of its first charge, and has no attraction between electron and hole. Each method's edges are its own highest filled and lowest empty levels of the same cell with nothing added. They can be tail states, and they and the film's own traps can lie on the miscoordinated atoms that a fast quench leaves. U is the level at which a charge gains an electron less that at which it loses one. It is given only at sites where every carrier is on or beside the defect, and the spin on the Eu changes in both steps with no bond between anions made or broken, so its mean needn't be the difference of the mean levels. A carrier counts as spread if under about half of it lies in a sphere of 15 atoms' volume. So small a cell can't hold a shallow, hydrogen-like state. A state with no unpaired electron is spin-restricted. Each method has its own state of each charge, which is the lowest that it found, except that one with a spread carrier has to be 0.7 eV lower to count, and one with a carrier trapped elsewhere 0.5 eV. Charges that weren't tried can be lower, as the film itself can trap further carriers. A bond is any contact within 0.45 Å of the covalent radii's sum that no third atom bridges at over 80°. Formation energies have the Fermi level at the method's own valence edge, and exchange atoms with distorted bcc Eu and Si. They leave out what the glass itself gained, where undoing the defect shows a gain. If the Eu held all the change, its formal valence would be the charge plus 4. An atom's spin or share is that in its Voronoi cell.", "charges_tried": ["0", "−1", "−2"], "site": "1 of 6", "place_angstrom": [2.79, 7.73, 1.17], "bonds_of_the_Si_that_was_there_in_r2scan": "N at 1.72, N at 1.78, N at 1.78, N at 1.81 Å", "the_host_cells_atoms_by_number_of_bonds_in_r2scan": {"N": {"2": 2, "3": 59, "4": 3}, "Si": {"4": 47, "5": 1}}, "structure_before_relaxing_made_from_the_r2scan_host": {"lattice_angstrom": [[10.575, -0.064, 0.261], [-0.064, 10.598, 0.263], [0.263, 0.264, 11.013]], "positions_angstrom": {"N1": [5.86, 10.84, 11.1], "N2": [1.04, 10.21, 10.11], "N3": [1.37, 6.85, 0.72], "N4": [6.43, 2.37, 1.78], "N5": [6.8, 9.66, 8.43], "N6": [8.39, 6.2, 10.45], "N7": [9.11, 1.7, 3.11], "N8": [3.41, 5.21, 10.64], "N9": [2.42, 2.71, 6.55], "N10": [6.67, 8.37, 11.04], "N11": [2.14, 8.82, 8.37], "N12": [4.31, 4.57, 7.54], "N13": [10.57, 7.93, 3.21], "N14": [2.46, 6.14, 8.75], "N15": [5.8, 4.85, 0.33], "N16": [7.61, 4.13, 3.67], "N17": [10.26, 10.36, 1.89], "N18": [6.0, 1.8, 7.98], "N19": [4.03, 0.7, 6.29], "N20": [7.78, 2.88, 6.27], "N21": [1.61, 2.52, 3.01], "N22": [7.38, 2.46, 10.07], "N23": [0.66, 5.0, 5.82], "N24": [8.38, 9.47, 3.97], "N25": [6.26, 0.21, 5.34], "N26": [8.85, 6.24, 7.53], "N27": [10.48, 2.3, 5.57], "N28": [8.78, 1.52, 8.12], "N29": [8.35, 6.68, 4.36], "N30": [3.2, 0.76, 8.81], "N31": [2.04, 1.33, 0.42], "N32": [7.31, 10.53, 1.84], "N33": [10.16, 8.44, 5.83], "N34": [1.06, 0.19, 6.83], "N35": [1.49, 5.61, 3.24], "N36": [4.04, 6.52, 1.69], "N37": [0.43, 5.0, 10.42], "N38": [5.37, 7.15, 4.33], "N39": [10.44, 2.09, 10.45], "N40": [3.53, 3.65, 1.97], "N41": [6.86, 6.54, 2.11], "N42": [10.54, 3.8, 8.13], "N43": [7.3, 8.27, 6.18], "N44": [0.49, 6.99, 7.58], "N45": [6.46, 5.39, 5.93], "N46": [9.54, 5.72, 2.01], "N47": [3.12, 4.54, 4.73], "N48": [3.68, 8.89, 10.78], "N49": [2.29, 3.32, 9.22], "N50": [8.63, 10.54, 10.34], "N51": [7.07, 4.43, 8.45], "N52": [9.64, 9.11, 8.41], "N53": [4.94, 8.86, 2.1], "N54": [4.69, 2.59, 10.42], "N55": [8.99, 0.14, 5.95], "N56": [4.15, 0.78, 2.23], "N57": [5.3, 2.98, 5.49], "N58": [2.66, 7.0, 5.89], "N59": [3.76, 9.32, 4.57], "N60": [6.28, 6.78, 8.38], "N61": [2.3, 9.06, 2.24], "N62": [4.75, 8.52, 6.75], "N63": [8.3, 3.71, 0.99], "N64": [0.56, 10.64, 4.13], "Si65": [5.8, 1.62, 9.67], "Si66": [0.72, 9.53, 2.73], "Si67": [7.63, 9.87, 5.49], "Si68": [2.42, 4.09, 3.21], "Si69": [3.72, 9.75, 2.94], "Si70": [4.95, 8.96, 0.35], "Si71": [2.12, 7.3, 7.59], "Si72": [2.7, 9.78, 9.67], "Si73": [0.77, 0.85, 11.01], "Si74": [4.17, 4.9, 0.93], "Si75": [7.39, 2.81, 8.03], "Si76": [10.58, 10.13, 5.98], "Si77": [6.89, 6.89, 5.23], "Si78": [8.92, 1.62, 9.87], "Si79": [9.34, 8.07, 4.35], "Si80": [0.84, 3.38, 6.35], "Si81": [9.26, 5.02, 0.46], "Si82": [5.87, 5.29, 7.54], "Si83": [10.4, 5.42, 7.49], "Si84": [5.35, 7.23, 2.63], "Si85": [7.79, 5.95, 8.82], "Si86": [7.97, 2.89, 2.5], "Si87": [0.63, 3.56, 9.45], "Si88": [6.81, 3.87, 5.22], "Si89": [6.26, 8.34, 7.6], "Si90": [1.91, 5.74, 4.95], "Si91": [9.7, 7.76, 7.34], "Si92": [5.56, 1.5, 6.33], "Si93": [8.32, 10.19, 8.65], "Si94": [6.71, 3.36, 0.37], "Si95": [8.81, 0.06, 2.5], "Si96": [3.34, 4.7, 8.97], "Si97": [7.46, 9.94, 11.36], "Si98": [8.1, 5.7, 3.0], "Si99": [3.16, 2.06, 9.98], "Si100": [0.45, 6.52, 2.19], "Si101": [6.74, 6.39, 0.4], "Si102": [1.89, 6.0, 10.43], "Si103": [9.05, 1.78, 6.37], "Si104": [2.88, 2.01, 1.82], "Si105": [3.81, 3.69, 6.05], "Si106": [0.2, 1.76, 3.68], "Si107": [4.66, 10.0, 5.84], "Si108": [2.61, 1.06, 7.12], "Si109": [0.65, 9.73, 8.48], "Si110": [4.08, 7.78, 5.33], "Si111": [5.81, 0.81, 1.54], "Eu112": [2.79, 7.73, 1.17]}}, "gap_in_hse06_ev": 4.44, "gap_in_r2scan_ev": 3.48, "levels": [{"charges": "0/−1", "above_valence_edge_in_hse06_ev": 0.77, "below_conduction_edge_in_hse06_ev": 3.67, "above_valence_edge_in_r2scan_ev": 0.22, "notes_on_hse06": ["Here the spin changes on the atoms beside the Eu, and hardly on the Eu itself."]}, {"charges": "−1/−2", "above_valence_edge_in_hse06_ev": 3.73, "below_conduction_edge_in_hse06_ev": 0.71, "above_valence_edge_in_r2scan_ev": 2.8}], "vertical_levels": [{"from_charge": "0", "to_charge": "−1", "above_valence_edge_in_hse06_ev": 1.79, "below_conduction_edge_in_hse06_ev": 2.65}, {"from_charge": "−1", "to_charge": "−2", "above_valence_edge_in_hse06_ev": 4.39, "below_conduction_edge_in_hse06_ev": 0.04}, {"from_charge": "−2", "to_charge": "−1", "above_valence_edge_in_hse06_ev": 2.98, "below_conduction_edge_in_hse06_ev": 1.46}], "states_in_hse06": [{"charge": "0", "unpaired_electrons": 7, "carriers": "on or beside the defect", "lowest_of_the_charges_tried_at_fermi_levels": "below 0.77 eV", "formation_energy_in_r2scan_ev": 2.57, "bonds_of_the_added_Eu": "N at 2.21, N at 2.23, N at 2.28, N at 2.30, N at 2.56, N at 2.92 Å", "atoms_with_most_spin": [{"atom": "Eu112", "spin": 6.05}, {"atom": "N53", "spin": 0.72, "from_the_added_atom_angstrom": 2.6, "bonds": "Si at 1.74, Si at 1.75, Eu at 2.56 Å"}], "other_minima": [{"uncorrected_energy_over_this_in_hse06_ev": 0.18, "unpaired_electrons": 7}], "unpaired_electrons_tried_in_either_method": [7], "starts": {"HSE06": 4, "r²SCAN": 12}, "largest_force_ev_per_angstrom": 0.025, "relaxed_positions_of_atoms_that_moved_over_0.15_angstrom": {"N3": [1.15, 6.82, 0.6], "N5": [6.67, 9.54, 8.64], "N8": [3.47, 5.37, 10.65], "N11": [2.08, 8.89, 8.15], "N30": [3.1, 0.92, 8.69], "N36": [4.33, 6.15, 1.94], "N48": [4.06, 9.03, 10.0], "N53": [4.97, 8.73, 2.4], "N61": [2.27, 9.42, 2.2], "Si70": [5.39, 9.1, -0.94], "Si72": [2.77, 9.86, 9.38], "Si74": [4.26, 4.78, 0.95], "Si84": [5.46, 7.08, 2.73], "Si97": [7.42, 9.93, 11.54], "Eu112": [3.14, 7.73, 0.91]}}, {"charge": "−1", "unpaired_electrons": 6, "carriers": "on or beside the defect", "lowest_of_the_charges_tried_at_fermi_levels": "above 0.77 eV and below 3.73 eV", "formation_energy_in_r2scan_ev": 2.79, "correction_included_in_hse06_ev": 0.06, "bonds_of_the_added_Eu": "N at 2.24, N at 2.26, N at 2.29, N at 2.31, N at 2.39, N at 2.94 Å", "atoms_with_most_spin": [{"atom": "Eu112", "spin": 6.05}], "other_minima": [{"uncorrected_energy_over_this_in_hse06_ev": 0.26, "unpaired_electrons": 6}], "unpaired_electrons_tried_in_either_method": [6], "starts": {"HSE06": 2, "r²SCAN": 15}, "largest_force_ev_per_angstrom": 0.012, "relaxed_positions_of_atoms_that_moved_over_0.15_angstrom": {"N1": [5.97, 10.87, 10.98], "N3": [1.15, 6.82, 0.6], "N5": [6.68, 9.57, 8.6], "N8": [3.48, 5.37, 10.66], "N11": [2.08, 8.89, 8.14], "N30": [3.09, 0.92, 8.69], "N36": [4.33, 6.17, 1.95], "N41": [7.0, 6.61, 2.13], "N48": [4.09, 9.03, 9.96], "N53": [4.9, 8.76, 2.22], "N61": [2.27, 9.44, 2.22], "Si70": [5.42, 9.09, -0.95], "Si72": [2.79, 9.86, 9.37], "Si97": [7.44, 9.9, 11.52], "Eu112": [3.17, 7.77, 0.9]}}, {"charge": "−2", "unpaired_electrons": 7, "carriers": "on or beside the defect", "lowest_of_the_charges_tried_at_fermi_levels": "above 3.73 eV", "formation_energy_in_r2scan_ev": 5.59, "correction_included_in_hse06_ev": 0.59, "bonds_of_the_added_Eu": "N at 2.35, N at 2.35, N at 2.35, N at 2.40, N at 2.54, N at 2.96 Å", "atoms_with_most_spin": [{"atom": "Eu112", "spin": 6.86}], "unpaired_electrons_tried_in_either_method": [7], "starts": {"HSE06": 2, "r²SCAN": 13}, "largest_force_ev_per_angstrom": 0.011, "relaxed_positions_of_atoms_that_moved_over_0.15_angstrom": {"N1": [5.98, 10.87, 10.98], "N3": [1.08, 6.81, 0.58], "N5": [6.71, 9.57, 8.58], "N8": [3.47, 5.35, 10.67], "N11": [2.07, 8.9, 8.12], "N30": [3.07, 0.94, 8.68], "N34": [0.94, 0.3, 6.83], "N36": [4.36, 6.17, 1.99], "N41": [7.01, 6.63, 2.13], "N48": [4.16, 9.05, 9.79], "N53": [5.0, 8.85, 2.27], "N61": [2.26, 9.51, 2.23], "Si70": [5.44, 9.1, -0.98], "Si72": [2.81, 9.86, 9.34], "Si97": [7.45, 9.9, 11.52], "Eu112": [3.19, 7.82, 0.8]}}]}